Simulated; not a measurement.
{"material": "amorphous Y₀.₈Sr₀.₂O₁.₄ on Si", "family": "amorphous insulators on silicon, germanium and other cubic channels", "design": {"channel": "Si", "host": "Y", "guest": "Sr", "share": 0.2, "nitrogen": 0}, "what": "one cell of amorphous Y₀.₈Sr₀.₂O₁.₄", "formula": "Sr8Y32O56", "method": "Quenched from the melt with the learned potential PET-MAD, which also gave the vibrations, and relaxed with its cell in r²SCAN (our DFT code). The gap with vibrations is from one snapshot, so its difference from the gap at rest is noisy. A gap is at Γ. It passes over one filled level for every 20 anions, and up to as many empty ones that are spread over fewer than ten atoms. The optical permittivity is from r²SCAN in VASP.", "check_against_measurements": {"summary": "This method failed its check, against internal photoemission from one group on 12 channels and photoemission from seven groups on silicon. Between channels, a change in the insulator's conduction edge over the channel's valence edge was 0.68 eV off (root mean square), where 0.5 was allowed and predicting no change gives 0.70. A change of insulator was 0.69 eV off for electrons, against 0.64, and 0.87 for holes, against 0.92. Without silica, both were about twice as far off as predicting no change. Against internal photoemission, the conduction edges of insulators other than silica lay 0.5 eV too low on silicon, on average, and 0.5 eV too high on germanium. Barriers for holes were 0.7 eV too high on average, and Al₂O₃'s and HfO₂'s on silicon 0.9 to 2.3 eV too high. Nine of the alloy channels weren't compared, SiGe among them. The channel's gap, which the barrier for electrons subtracts, is unchecked, as are the density, the permittivity and the bonds.", "properties": {}}, "caveats": ["By our own rule, a cell is partly crystallised if its cations' strongest Bragg peak is over half a perfect crystal's. Glassy ones have 0.15 to 0.4 of it, and some lie between.", "The hybrid's gaps of these glasses can miss those of real films by about 2 eV either way. Silica's is 9.9 eV against a measured 8.9 (Afanas'ev and Stesmans, 2000)."], "quench_ps": 13.8, "partly_crystallised": false, "density_g_cm3": 4.688, "optical_permittivity_zz": 3.644, "gap_ev": {"r2scan": 3.542, "hse06": 4.513, "dielectric_dependent_pbe0": 5.459, "dielectric_dependent_pbe0_with_vibrations": 5.03}, "cations": {"Sr": {"anions_around": 5.875, "median_bond_angstrom": 2.569}, "Y": {"anions_around": 5.844, "median_bond_angstrom": 2.259}}, "largest_force_left_ev_angstrom": 0.012, "structure_from_learned_potential": {"lattice_angstrom": [[11.647, 0.0, 0.0], [0.0, 11.647, 0.0], [0.0, 0.0, 11.647]], "sites_fractional": [["O", 0.1273, 0.4078, 0.9387], ["Y", 0.1718, 0.9816, 0.2505], ["O", 0.7113, 0.1055, 0.8421], ["Y", 0.654, 0.7301, 0.7137], ["Y", 0.1625, 0.2171, 0.5046], ["O", 0.1366, 0.6427, 0.7202], ["O", 0.5073, 0.5764, 0.2538], ["Y", 0.0319, 0.5236, 0.5878], ["O", 0.0484, 0.8825, 0.6182], ["O", 0.0976, 0.351, 0.6366], ["O", 0.3362, 0.0434, 0.1842], ["O", 0.5677, 0.1253, 0.2922], ["O", 0.6861, 0.952, 0.1698], ["Y", 0.8473, 0.1978, 0.9173], ["Sr", 0.4127, 0.8283, 0.8894], ["Y", 0.5863, 0.517, 0.4235], ["O", 0.2101, 0.968, 0.892], ["Y", 0.9075, 0.4264, 0.3476], ["Y", 0.9281, 0.2571, 0.6571], ["Y", 0.8262, 0.6307, 0.9486], ["O", 0.5774, 0.8907, 0.7765], ["O", 0.336, 0.292, 0.4584], ["Y", 0.9781, 0.7704, 0.7624], ["Y", 0.1057, 0.0296, 0.7334], ["Y", 0.7474, 0.1359, 0.1893], ["O", 0.0232, 0.1134, 0.5701], ["O", 0.5528, 0.3696, 0.752], ["O", 0.9494, 0.8414, 0.3963], ["O", 0.0302, 0.8764, 0.1506], ["O", 0.5275, 0.7985, 0.0574], ["O", 0.6805, 0.5685, 0.8257], ["O", 0.7375, 0.8828, 0.5717], ["Y", 0.2497, 0.4507, 0.3753], ["Sr", 0.1074, 0.3299, 0.1317], ["O", 0.7476, 0.5451, 0.3342], ["Y", 0.0329, 0.9832, 0.0007], ["O", 0.5529, 0.0644, 0.5299], ["O", 0.7976, 0.7692, 0.8376], ["Y", 0.901, 0.9807, 0.5166], ["Y", 0.3161, 0.6301, 0.6347], ["O", 0.241, 0.0796, 0.3969], ["O", 0.1874, 0.8116, 0.3172], ["O", 0.1876, 0.5852, 0.4947], ["O", 0.2987, 0.7963, 0.5459], ["Y", 0.6831, 0.2078, 0.4482], ["Y", 0.82, 0.6837, 0.4612], ["O", 0.9385, 0.4614, 0.1654], ["O", 0.9025, 0.6557, 0.6342], ["Y", 0.486, 0.5185, 0.8561], ["Y", 0.1111, 0.7672, 0.4796], ["Y", 0.635, 0.9405, 0.3968], ["O", 0.0291, 0.1833, 0.8204], ["O", 0.4765, 0.0372, 0.9825], ["Y", 0.6613, 0.0257, 0.682], ["O", 0.7717, 0.2894, 0.3043], ["Sr", 0.0538, 0.6595, 0.2002], ["Y", 0.8578, 0.8819, 0.2287], ["O", 0.0924, 0.3462, 0.3687], ["Sr", 0.356, 0.9921, 0.556], ["O", 0.3391, 0.5998, 0.9664], ["Y", 0.4274, 0.3576, 0.6113], ["Sr", 0.3565, 0.7115, 0.3516], ["O", 0.7275, 0.7892, 0.3372], ["O", 0.2382, 0.5637, 0.227], ["Y", 0.716, 0.4435, 0.6834], ["Sr", 0.5507, 0.238, 0.9237], ["Y", 0.1971, 0.303, 0.8013], ["Sr", 0.7087, 0.9213, 0.9529], ["Y", 0.5011, 0.9614, 0.1498], ["Y", 0.3889, 0.4974, 0.1234], ["O", 0.4998, 0.8486, 0.309], ["O", 0.4666, 0.6749, 0.7483], ["O", 0.0081, 0.6693, 0.9337], ["O", 0.3209, 0.4559, 0.7391], ["Y", 0.2981, 0.0967, 0.9974], ["O", 0.6662, 0.6082, 0.564], ["O", 0.7261, 0.2548, 0.0488], ["Y", 0.6225, 0.7212, 0.1976], ["O", 0.8695, 0.0567, 0.0619], ["O", 0.3363, 0.2498, 0.9124], ["O", 0.2526, 0.1483, 0.6655], ["O", 0.6008, 0.3572, 0.5198], ["Sr", 0.716, 0.4311, 0.1463], ["O", 0.9656, 0.9462, 0.833], ["O", 0.5373, 0.4425, 0.0229], ["O", 0.8698, 0.405, 0.5509], ["O", 0.8263, 0.3395, 0.7923], ["Y", 0.3836, 0.1864, 0.3056], ["O", 0.8028, 0.0364, 0.3561], ["O", 0.9807, 0.5974, 0.408], ["Y", 0.1677, 0.5757, 0.8942], ["O", 0.7894, 0.7236, 0.1035], ["O", 0.4099, 0.5201, 0.502], ["O", 0.3271, 0.3374, 0.2143], ["O", 0.1302, 0.1123, 0.1015], ["O", 0.7886, 0.1384, 0.5859]]}, "structure_after_r2scan": {"lattice_angstrom": [[11.636, -0.117, -0.137], [-0.117, 11.627, -0.091], [-0.137, -0.091, 11.634]], "sites_fractional": [["O", 0.1308, 0.4156, 0.9407], ["Y", 0.1686, 0.977, 0.252], ["O", 0.7088, 0.1088, 0.841], ["Y", 0.6527, 0.7312, 0.7118], ["Y", 0.1615, 0.2175, 0.5065], ["O", 0.1408, 0.6449, 0.7212], ["O", 0.5013, 0.5744, 0.2525], ["Y", 0.0342, 0.5242, 0.5886], ["O", 0.0528, 0.8834, 0.619], ["O", 0.0997, 0.3531, 0.6385], ["O", 0.3341, 0.0363, 0.1874], ["O", 0.5683, 0.1218, 0.289], ["O", 0.6865, 0.9498, 0.1689], ["Y", 0.8468, 0.2025, 0.9181], ["Sr", 0.4118, 0.8363, 0.8822], ["Y", 0.5848, 0.5142, 0.4207], ["O", 0.207, 0.9736, 0.8951], ["Y", 0.9091, 0.4228, 0.3509], ["Y", 0.9303, 0.2598, 0.6605], ["Y", 0.8256, 0.6343, 0.9439], ["O", 0.5761, 0.8939, 0.7708], ["O", 0.3343, 0.2894, 0.459], ["Y", 0.9801, 0.7734, 0.7621], ["Y", 0.1054, 0.0351, 0.7364], ["Y", 0.7493, 0.1349, 0.1884], ["O", 0.0231, 0.1149, 0.5735], ["O", 0.5545, 0.3695, 0.7527], ["O", 0.949, 0.8403, 0.3966], ["O", 0.0245, 0.8756, 0.1491], ["O", 0.5286, 0.8034, 0.0474], ["O", 0.6816, 0.5709, 0.8222], ["O", 0.7373, 0.8815, 0.5699], ["Y", 0.2528, 0.4472, 0.3742], ["Sr", 0.1081, 0.3331, 0.1311], ["O", 0.7484, 0.5376, 0.3383], ["Y", 0.029, 0.9848, 0.0014], ["O", 0.553, 0.0635, 0.5256], ["O", 0.7981, 0.7744, 0.8375], ["Y", 0.9013, 0.9791, 0.5178], ["Y", 0.3179, 0.629, 0.6338], ["O", 0.2386, 0.0752, 0.4014], ["O", 0.1839, 0.8051, 0.315], ["O", 0.1889, 0.5837, 0.492], ["O", 0.3021, 0.7958, 0.545], ["Y", 0.6847, 0.2065, 0.4477], ["Y", 0.8189, 0.6814, 0.4606], ["O", 0.9402, 0.4578, 0.1694], ["O", 0.904, 0.6542, 0.6356], ["Y", 0.4881, 0.5206, 0.8568], ["Y", 0.1118, 0.7658, 0.4795], ["Y", 0.635, 0.9366, 0.3936], ["O", 0.0312, 0.1894, 0.8235], ["O", 0.4718, 0.0424, 0.9833], ["Y", 0.6635, 0.0265, 0.6781], ["O", 0.7735, 0.2862, 0.3052], ["Sr", 0.0509, 0.6542, 0.1992], ["Y", 0.8546, 0.8758, 0.2291], ["O", 0.0923, 0.3445, 0.3722], ["Sr", 0.3552, 0.9943, 0.5626], ["O", 0.3435, 0.5975, 0.9678], ["Y", 0.4286, 0.3577, 0.6108], ["Sr", 0.3545, 0.7097, 0.3491], ["O", 0.7232, 0.7835, 0.3342], ["O", 0.2332, 0.5509, 0.2201], ["Y", 0.7169, 0.4434, 0.682], ["Sr", 0.5509, 0.2398, 0.9236], ["Y", 0.2015, 0.3091, 0.8047], ["Sr", 0.7053, 0.9257, 0.9504], ["Y", 0.5002, 0.9626, 0.1477], ["Y", 0.386, 0.4863, 0.1186], ["O", 0.4988, 0.8437, 0.2992], ["O", 0.4683, 0.6756, 0.749], ["O", 0.0095, 0.6745, 0.9331], ["O", 0.3254, 0.4562, 0.7384], ["Y", 0.2953, 0.1027, 0.0055], ["O", 0.6657, 0.6078, 0.5625], ["O", 0.7272, 0.2554, 0.0493], ["Y", 0.614, 0.7191, 0.1895], ["O", 0.8682, 0.0604, 0.0577], ["O", 0.335, 0.2602, 0.9279], ["O", 0.2557, 0.1554, 0.6706], ["O", 0.5999, 0.3552, 0.5178], ["Sr", 0.7209, 0.434, 0.1464], ["O", 0.9635, 0.9518, 0.8284], ["O", 0.5418, 0.4472, 0.024], ["O", 0.8709, 0.4034, 0.5517], ["O", 0.8286, 0.3441, 0.7934], ["Y", 0.3835, 0.1801, 0.3111], ["O", 0.803, 0.034, 0.3572], ["O", 0.9803, 0.5983, 0.4111], ["Y", 0.1696, 0.5834, 0.8976], ["O", 0.786, 0.7146, 0.1047], ["O", 0.4103, 0.5186, 0.5015], ["O", 0.3299, 0.3284, 0.2169], ["O", 0.129, 0.1124, 0.1066], ["O", 0.7904, 0.1385, 0.5868]]}, "run_times": ["r²SCAN and HSE06 on the channel's crystal in our DFT code (8 atoms): 26 s on 16 vCPUs (Intel Xeon).", "melt, quench and vibrations of the glass with PET-MAD, 6 runs (96 atoms): 1,679 to 1,989 s each on 4 vCPUs (AMD EPYC).", "r²SCAN relaxation of the glass in our DFT code, 6 runs (96 atoms): 78 to 909 s each on 16 vCPUs (AMD EPYC, Intel Xeon).", "levels of the glass in our DFT code, once with HSE06 and twice with dielectric-dependent PBE0, 6 runs (96 atoms): 176 to 402 s each on 16 vCPUs (AMD EPYC).", "melt and quench of the insulator on the channel with PET-MAD, 10 runs (212 atoms): 587 to 1,055 s each on 16 vCPUs (AMD EPYC, Intel Xeon).", "r²SCAN relaxation of the stack in our DFT code, 10 runs (212 atoms): 117 to 245 s each on 16 vCPUs (AMD EPYC, Intel Xeon)."]}